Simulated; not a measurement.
{"formula": "CsTbSiS4", "space_group": "P2_12_12_1", "property": "Pockels effect", "method": {"name": "r²SCAN perturbation theory for χ⁽²⁾, the Raman tensors and the Born charges, and r²SCAN+rVV10 finite displacements for the vibrations at Γ, in a clamped cell at 0 K and at low optical frequency", "program": "Our DFT code, with our own scripts for combining those by Veithen, Gonze and Ghosez's formula", "known_error": "In our tests on ten bulk crystals with gaps over 1.5 eV in r²SCAN, a main entry was typically 16% from the measured one and 0.6 to 1.3 times it, but three or four times off against films of AlN and GaN, and other entries were rougher."}, "notes": ["r is in Voigt's notation, with x, y and z along a, b and c. Symmetry gives the entries that aren't listed, and all change sign in the inverted crystal.", "Each largest value is over all polarisations of the light and directions of the field. The field's sense, which isn't given, is the one that makes r positive, and its parts' signs follow that.", "A field E changes the refractive index n by −n³rE/2.", "The tests that give the known error had no compound of Tb.", "The remaining notes are on the crystal's structure and ground state.", "Tb is calculated as trivalent, with its 4f electrons held in the core, so their moment and levels are left out. Its PAW file is pslibrary's, regenerated with an added f projector that was set by agreement with VASP.", "The gap in r²SCAN+rVV10 is usually too narrow, but the 4f levels that are left out, above all Pr's and Tb's, can really lie inside a wide gap, and make the real one narrower still."], "structure": {"cell": {"a": 6.318, "b": 6.667, "c": 17.575}, "sites": [["Cs", "4a", -0.0016, 0.01, 0.0315], ["Tb", "4a", 0.2072, 0.5177, 0.7281], ["Si", "4a", 0.2102, 0.0196, 0.3337], ["S", "4a", 0.0547, 0.5153, 0.0945], ["S", "4a", 0.0666, 0.7477, 0.8544], ["S", "4a", 0.1043, 0.246, 0.8456], ["S", "4a", 0.111, 0.0722, 0.2202]], "relaxed_in": "r²SCAN+rVV10", "starting_structure": "a measured one from the Crystallography Open Database"}, "values": {"largest_r_pm_per_V": 0.69, "largest_n3r_pm_per_V": 6.01, "largest_n3r_over_the_permittivity_along_the_field_pm_per_V": 0.64, "of_the_largest_r": {"light_polarised": "at θ = 45° from z and φ = 0° from x", "field": "along b", "electrons_part_pm_per_V": 0.16, "ions_part_pm_per_V": 0.53, "clamped_permittivity_along_the_field": 9.34, "vibrations_that_give_most": [{"frequency_cm-1": 103, "part_pm_per_V": 0.51, "kinetic_energy": "68% on S and 24% on Tb"}, {"frequency_cm-1": 276, "part_pm_per_V": -0.16, "kinetic_energy": "90% on S"}]}, "r_pm_per_V": {"r52": 0.69, "r63": 0.29, "r41": 0.27}, "electrons_parts_pm_per_V": {"r52": 0.16, "r63": 0.14, "r41": 0.17}, "ions_parts_pm_per_V": {"r52": 0.53, "r63": 0.16, "r41": 0.11}, "refractive_indices_for_light_polarised": {"along a": 2.162, "along b": 2.121, "along c": 1.953}}, "ground_state": {"method": "r²SCAN+rVV10", "program": "our DFT code", "energy_above_hull_meV_per_atom": 0, "magnetic_order_without_4f_moments": "none"}, "notes_on_the_results": {"notes": ["The electrons' response keeps r²SCAN's own gap, which is about 3.3 eV on its k-mesh, though a mesh can miss the band edges. The cell is clamped, as above its acoustic resonances, so the part that a piezoelectric strain adds is left out.", "The product n³r is largest for about the same light and field as r.", "The ratio of n³r to the clamped permittivity along the field is largest for about the same light and field as r."]}, "run_times": {"this_property": ["Our DFT code, r²SCAN DFPT Raman tensors and χ⁽²⁾ with their ground state (28 atoms, 9 k-points, 72-point k-mesh for the field's response in a reduced basis): 38 min on 16 vCPUs (AMD EPYC).", "Our DFT code, r²SCAN+rVV10 finite-difference Γ-point phonons with their ground state (28 atoms, 12 k-points): 45 min on 16 vCPUs (AMD EPYC).", "Our DFT code, r²SCAN DFPT permittivity and Born charges with their ground state (28 atoms, 12 k-points, 72-point k-mesh for the field's response in a reduced basis): 6.3 min on 16 vCPUs (AMD EPYC).", "Together these used 24 vCPU-hours."]}}